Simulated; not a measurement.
{"molecule": "TaCl5(CO)", "what": "The cross section and rate for the ionisation of carbonylpentachlorotantalum by electrons, with its polarisability, in the gas", "formula": "CCl5OTa", "ligands": {"CO": "carbonyl"}, "about": "Each species is calculated as one molecule in vacuum, in its lowest form found. Molecules are chosen to fill series, and some have never been made.", "series": ["The ions of TaCl5L (L neutral), in the gas"], "method": {"structure": "The lowest form found of the neutral, a singlet, from starts that the learned potential OrbMol-v2 proposed. It was relaxed in ωB97X-D3(BJ), in PySCF.", "cross_section": "The binary-encounter-Bethe (BEB) model of Kim and Rudd (Phys. Rev. A 50, 3954), a formula with no fitted constant, on the binding and kinetic energies of Hartree–Fock orbitals from PySCF 2.15.1. Those are in def2-TZVP. The level with the largest share (87%) of the orbital that ωB97X-D3(BJ)'s ion lacks is moved to ωB97M-V's vertical ionisation energy, as is any that lies above that, and the others keep Hartree–Fock's energies, which are often too deep. The rates depend strongly on those levels, so they're rougher than the peak. It's the total over all the ions that a collision gives, but leaves out excitation followed by autoionisation. Orbitals of like energies are listed together. Atoms beyond Ne have that basis uncontracted, and SBKJC core potentials, after Huo and Kim (Chem. Phys. Lett. 319, 576). Ionisation from those cores is left out.", "on_G₀W₀'s_levels": "The same sum, on ωB97X-D3(BJ)'s orbitals in that basis, with their binding energies from PySCF's G₀W₀ (density-fitted, by analytic continuation), and with no level moved. Each estimates a band of the photoelectron spectrum, without spin–orbit coupling, though beyond about 20 eV a real band often breaks up into satellites. Levels that DFT puts deeper than 40 eV only keep DFT's energies, and are marked so. A level's make-up is Löwdin's, in the free atoms' orbitals.", "dipole_and_polarisability": "ωB97M-V without its VV10 term, in PySCF, with all electrons in x2c-TZVPPall and diffuse functions. The polarisability is the electronic part alone, from the dipole in small static fields."}, "checks_against_measurements": ["On 1 measured peak cross section of a transition metal's compound, BEB on Hartree–Fock's levels is off by 0.30 Å² (2.0%), but that is too few to judge. BEB on G₀W₀'s levels is off by 9.7%.", "The rates, and the cross sections away from the peak, aren't checked.", "On 23 measured first photoelectron bands of transition metals' compounds (mostly closed shells), G₀W₀ is off by a mean of 0.25 eV (2.6%) and at most 0.7 eV, which passes the limit of 5% that was set beforehand. Their deeper levels aren't checked.", "On 16 measured polarisabilities (of hydrides, halides, three metallocenes and OsO4), ωB97M-V is off by a mean of 0.31 Å³ (3.6%), which passes the limit of 6% that was set beforehand, as do its trends. It had no case like this one, so this counts as unchecked."], "doubts": ["Some of these results are doubtful; see the notes after them."], "vertical_ionisation_energy_eV": {"ωB97M-V": 10.97, "PBE0-D3(BJ)": 10.48, "r²SCAN-D4": 10.19, "B2GP-PLYP-D3(BJ)": 10.61}, "Hartree–Fock_orbitals_[binding_eV,kinetic_eV,electrons]": [[12.0, 26.2, 2, "moved to the ionisation energy"], [12.8, 24.7, 10], [13.1, 26.8, 2], [14.4, 24.1, 4], [14.9, 22.6, 4], [15.2, 20.4, 2], [15.7, 27.2, 4], [16.2, 24.2, 2], [19.2, 53.7, 4], [19.5, 40.0, 2], [23.6, 70.6, 2], [29.7, 16.0, 6], [30.5, 15.1, 4], [43.3, 79.1, 2], [54.0, 46.7, 6], [93.1, 36.3, 2], [311.3, 436.1, 2], [564.2, 794.4, 2]], "BEB_cross_section_Å²": {"12 eV": 0.121, "15 eV": 1.61, "20 eV": 6.39, "30 eV": 13.2, "50 eV": 19.1, "70 eV": 20.4, "100 eV": 19.9, "200 eV": 15.9, "500 eV": 9.31, "1000 eV": 5.65}, "its_peak": {"eV": 76, "Å²": 20.4}, "BEB_rate_coefficient_for_Maxwellian_electrons_m³_per_s": {"kT = 2 eV": {"value": 2.3e-16, "with_the_methods'_highest_and_lowest_ionisation_energies": [2.3e-16, 2.8e-16]}, "kT = 3 eV": {"value": 2.6e-15, "with_the_methods'_highest_and_lowest_ionisation_energies": [2.6e-15, 2.9e-15]}, "kT = 5 eV": {"value": 2.1e-14, "with_the_methods'_highest_and_lowest_ionisation_energies": [2.1e-14, 2.2e-14]}, "kT = 10 eV": {"value": 1.3e-13, "with_the_methods'_highest_and_lowest_ionisation_energies": [1.3e-13, 1.3e-13]}}, "on_G₀W₀'s_levels": {"G₀W₀_levels_[binding_eV,kinetic_eV,electrons,make-up]": [[11.0, 26.6, 2, "100% Cl 3p"], [11.8, 25.0, 10, "99% Cl 3p"], [11.9, 28.1, 2, "89% Cl 3p"], [13.1, 24.3, 4, "96% Cl 3p"], [13.7, 23.4, 4, "71% Cl 3p, 26% Ta 5d"], [13.8, 20.9, 2, "74% Cl 3p, 26% Ta 5d"], [14.2, 27.7, 4, "75% Cl 3p"], [14.6, 24.6, 2, "74% Cl 3p"], [17.2, 41.1, 2, "25% C 2p, 24% C 2s"], [18.2, 54.8, 4, "68% O 2p, 28% C 2p"], [21.0, 70.2, 2, "55% O 2p, 20% O 2s"], [24.8, 16.0, 6, "93% Cl 3s"], [25.5, 15.2, 4, "84% Cl 3s"], [37.3, 80.4, 2, "57% O 2s"], [48.5, 46.6, 6, "98% Ta 5p", "DFT's"], [83.1, 36.7, 2, "98% Ta 5s", "DFT's"], [284.7, 435.3, 2, "99% C 1s", "DFT's"], [527.4, 793.7, 2, "100% O 1s", "DFT's"]], "BEB_cross_section_Å²": {"12 eV": 0.244, "15 eV": 3.12, "20 eV": 8.92, "30 eV": 16.8, "50 eV": 22.9, "70 eV": 24.0, "100 eV": 23.2, "200 eV": 18.1, "500 eV": 10.5, "1000 eV": 6.34}, "its_peak": {"eV": 71, "Å²": 24.0}, "BEB_rate_coefficient_for_Maxwellian_electrons_m³_per_s": {"kT = 2 eV": 4.1e-16, "kT = 3 eV": 4.1e-15, "kT = 5 eV": 3e-14, "kT = 10 eV": 1.7e-13}, "agreement": "Its first level, at 10.97 eV, is within 1% of ωB97M-V's vertical ionisation energy. Its peak is 18% above that on Hartree–Fock's levels, and its rate at kT = 3 eV is 56% above theirs."}, "in_ωB97M-V": {"dipole_moment_D": 1.34, "mean_polarisability_Å³": 19.5}, "atoms_in_ωB97X-D3(BJ)_Å": "Ta 0.000 0.000 0.000; Cl 1.367 1.680 -0.834; Cl 0.981 -1.451 -1.522; Cl -0.293 1.287 1.908; Cl -1.915 0.469 -1.087; Cl -0.683 -1.849 1.224; C 2.047 -0.512 1.168; O 2.996 -0.746 1.712", "notes_on_the_results": {"doubts": ["ωB97M-V lies 0.37 eV outside the other functionals' range for the vertical ionisation energy, so the main value is unsure. In smaller compounds of transition metals where it did so, CCSD(T) usually lay towards the others."]}, "run_times": ["ωB97X-D3(BJ) relaxations of a neutral species, with its vibrations, and its single points in four functionals and with spin–orbit coupling, and its ions at that structure, its Hartree–Fock orbitals and its dipole in small fields, in PySCF (8 atoms): 1,442 s on 8 vCPUs (AMD EPYC).", "ωB97X-D3(BJ) single points of a neutral and its cation, with the neutral's Hartree–Fock orbitals and G0W0 levels, in PySCF (8 atoms): 187 s on 8 vCPUs (AMD EPYC)."]}